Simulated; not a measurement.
{"formula": "LiBaAgSiS4", "space_group": "I-4", "property": "orbital make-up of the electronic states", "method": {"name": "r²SCAN, with Löwdin's projections of the states", "program": "our DFT code", "known_error": "In our tests on 61 crystals, our DFT code and VASP agreed within 0.05 eV on a centre and 1 point on a share nine times in ten, but another choice of orbitals often changes a share by 10 to 60% of itself, and typically moves a centre by 0.1 eV, or by 0.3 for an early metal's d and 0.7 for a metal's p."}, "notes": ["Our DFT code projects the states on free atoms' orbitals, made orthogonal by Löwdin's method, and our own script averages over energy, so counts and shares are approximate.", "A shell's centre is the mean energy of the middle 80% of its filled states, over all its element's atoms, and its marks are the means around their 10% and 90% points. Its count includes its share of the bonds, so a formally empty shell has one too.", "Energies are from the valence-band top, and states are counted down to −12 eV, or −17 for Ba 5p, Si 3p and S 3p. A shell may have gaps between its marks, so its centre is a mean and needn't be a level. Weight in a distant band can pull a mark far out, and the centre too.", "The shares of the highest filled and the lowest empty state are means over any states that are degenerate with them. Those within 0.3 eV can differ, since a flatter band nearby can outweigh that state.", "The rest of the states lies in shells that aren't named, such as most elements' outer s, or in no orbital, as between the atoms. Most metals' empty p shells aren't projected on, so their neighbours' counts and shares take in part of that weight.", "The empty d shell of Ba is projected on for the shares, and not for the counts.", "The d shell of Ba is wide enough to take in part of the neighbours' states, so its weight in the filled states can be too high.", "These states are calculated without spin–orbit coupling, which would split Ba 5p.", "The remaining notes are on the crystal's structure and ground state.", "r²SCAN puts Cu's and Ag's filled d levels too high, so such a compound's gap is typically 0.6 to 1.1 eV too narrow, and can close."], "values": {"filled_shells": {"Ag 4d": {"electrons_per_atom": 9.9, "centre_eV": -3.29, "lower_mark_eV": -4.3, "upper_mark_eV": -1.6}, "Ba 5p": {"electrons_per_atom": 6.0, "centre_eV": -12.64, "lower_mark_eV": -13.4, "upper_mark_eV": -12.0}, "Si 3p": {"electrons_per_atom": 2.2, "centre_eV": null, "lower_mark_eV": null, "upper_mark_eV": -3.2}, "S 3p": {"electrons_per_atom": 5.0, "centre_eV": -2.83, "lower_mark_eV": -5.4, "upper_mark_eV": -1.1}}, "shares_within_0.3_eV_of_the_valence_band_top_percent": {"S 3p": 72, "Ag 4d": 23, "Si 3p": 1, "the rest": 3}, "shares_within_0.3_eV_of_the_conduction_band_bottom_percent": {"Ba 5d": 48, "S 3p": 15, "Ag 4d": 1, "Si 3p": 1, "the rest": 36}, "shares_of_the_highest_filled_state_percent": {"S 3p": 76, "Ag 4d": 22, "the rest": 2}, "shares_of_the_lowest_empty_state_percent": {"Ba 5d": 50, "S 3p": 13, "Ag 4d": 1, "the rest": 36}}, "structure": {"cell": {"a": 6.66, "c": 8.102}, "sites": [["Li", "2a", 0, 0, 0], ["Ag", "2b", 0, 0, 0.5], ["Ba", "2c", 0, 0.5, 0.25], ["Si", "2d", 0, 0.5, 0.75], ["S", "8g", 0.1776, 0.3073, 0.9009]], "relaxed_in": "r²SCAN", "starting_structure": "a calculated one from the Open Quantum Materials Database"}, "ground_state": {"method": "r²SCAN", "program": "our DFT code", "energy_above_hull_meV_per_atom": 0, "magnetic_order": "none"}, "notes_on_the_results": {"notes": ["Part of Si 3p lies far down, among the s bands, which pull its lower mark down to −13.2 eV, and can pull its centre too, which comes out at −7.32 eV, so neither is given as a value.", "The highest energy at which Ba 5p holds most of the states is −11.89 eV, and the next band begins 4.60 eV above that."]}, "run_times": {"this_property": ["Our DFT code, r²SCAN single point with density of states, 2 runs (8 atoms, 6×6×6 k-mesh, 12×12×12 k-mesh for the density of states): 19 to 29 s each on 16 vCPUs.", "Of these, the runs added for the analysis of the shells (methods run: r²SCAN) used 5.1 vCPU-minutes.", "Of these, the runs added for the analysis of the band edges (methods run: r²SCAN) used 7.7 vCPU-minutes.", "A calculation may also rest on runs that weren't added for it."]}}